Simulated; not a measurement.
{"formula": "KTaO3", "space_group": "Pm-3m", "property": "the electronic and static permittivities, Born charges and optical vibrations at Γ", "method": {"name": "the dielectric response, starting from the crystal as relaxed in r²SCAN+D3", "program": "our DFT code", "run_in": "r²SCAN+D3", "as_run": ["Our DFT code calculated the response to a field and the vibrations at Γ by perturbation theory in r²SCAN+D3, for the relaxed crystal."], "by_quantity": ["birefringence: r²SCAN+D3, of the electrons alone, at long wavelengths; in size", "refractive index: r²SCAN+D3, of the electrons alone, at long wavelengths"], "in_general": "Perturbation theory gives the electronic permittivity and, except in most magnets, the Born charges. Where it can't take the ground state's functional, another stands in. Harmonic vibrations give the ions' part. Against measurements, r²SCAN's electronic permittivity was typically 5% off (HSE06's 2%), at worst 31% high or 66% low, and the top frequency 3%. Across 120 crystals, r²SCAN's static permittivity was typically 4% off below 20, and 21% above. Our DFT code gives the electrons' response and force constants. A repeat uses VASP. Our own scripts take slopes where runs give only forces or Berry phases, impose symmetry and sum rules, find the modes, and apply Gonze and Lee's formulas."}, "notes": ["Our DFT code calculated the response to a field and the vibrations at Γ by perturbation theory in r²SCAN+D3, for the relaxed crystal."], "caution": "Some of these results are doubtful; see the notes after them.", "structure": {"cell": {"a": 3.981}, "sites": [["K", "1a", 0, 0, 0], ["Ta", "1b", 0.5, 0.5, 0.5], ["O", "3c", 0, 0.5, 0.5]], "relaxed_in": "r²SCAN+D3", "starting_structure": "a measured one from the Crystallography Open Database"}, "values": {"electronic_permittivity": 4.9, "static_permittivity": null, "refractive_index": 2.214, "birefringence": 0, "lowest_optical_vibration_at_Γ_in_cm⁻¹": 52, "highest_vibration_at_Γ_without_the_longitudinal_shift_in_cm⁻¹": 539, "highest_vibration_at_Γ_with_the_longitudinal_shift_in_cm⁻¹": 808}, "notes_on_the_results": {"notes": ["Electronic permittivity ε∞, with the ions held: 4.90. Well below the gap and above the vibrations, the mean gives a refractive index of 2.214.", "Born charges in e, as means over directions: K +1.13, Ta +8.54, O −3.23 (principal values −6.37, −1.65 and −1.65).", "The static permittivity is too unsure to count as a result. It rests on a polar vibration so soft, at 52 cm⁻¹, that a small error in the forces would change it by more than a fifth. As calculated, the static permittivity would be 613. The polar vibrations' mean frequency, weighted by what each adds and taken over inverse squares, is only roughly 53 cm⁻¹.", "Optical vibrations at Γ, without the longitudinal shift, in cm⁻¹: 52* (×3), 194* (×3), 271 (×3), 539* (×3). Those marked * are infrared-active. The lowest one's kinetic energy is 69% O and 27% Ta, and the highest one's 100% O. With the field that a long polar wave brings, the highest frequency in any direction is 808 cm⁻¹, and that vibration's kinetic energy is 92% O."], "on_the_method": {"caveats": ["The static permittivity is too unsure to count as a result. It rests on a polar vibration so soft, at 52 cm⁻¹, that a small error in the forces would change it by more than a fifth."]}}, "run_times": {"this_calculation": ["Our DFT code, r²SCAN+D3 DFPT Γ-point phonons, permittivity and Born charges with their ground state (5 atoms, 128 k-points, 128-point k-mesh for the field's response in a reduced basis): 2.0 min on 4 vCPUs (Intel Xeon).", "Our DFT code, r²SCAN+D3 DFPT Γ-point phonons with their ground state (5 atoms, 9×9×9 k-mesh): 22 s on 16 vCPUs (AMD EPYC).", "Together these used 14 vCPU-minutes."]}}